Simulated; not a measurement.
{"series": "XPS lines: interstitial H in a stack of Al₀.₂₅Ga₀.₇₅N on GaN(0001), by its depth at interface 2, the N face, (000-1), of GaN against Al₀.₂₅Ga₀.₇₅N", "what_changes": "its depth. The atom with the hole differs too, as each member says", "about": "These values are gathered from the members' own records, and the series may have further members that aren't given here. A pair of members is compared in the methods that have both. The methods disagree on it if two put it in opposite orders, each by more than any stated margin, and it's otherwise too close to tell if one is within that margin. Signs are counted likewise. A percentage is null where the mean size is within the margin. Agreement between methods doesn't show that they're right.", "quantities": [{"quantity": "the change that the defect makes in an atom's Ga 2p binding energy, in eV, with the defect in charge −1", "methods_and_checks": ["XPS binding energies by ΔSCF in VASP 6.6.1, with plane waves to 420 eV and PAW potentials, in the screened hybrid HSE06, the meta-GGA r²SCAN and the GGA PBEsol, each self-consistent. A binding energy is the total energy with one core electron taken from one atom, less the ground state's, with the atoms held. The valence electrons relax about the hole. The hole is spherical and has no spin, and the other core electrons are frozen, so there are no multiplets, spin–orbit splittings, satellites or widths. The structures were relaxed beforehand in our DFT code's HSE06. The runs have the one k-point (¼, ¼, ¼). The electron leaves the cell, and the hole's periodic images are removed by this study's own solution of Komsa and Pasquarello's model, with the layers' calculated optical permittivities. That leaves a lone hole at its nearest interface, with the thick layer on each side going on for ever, and with any layer of under 8.5 Å between them as it is. No layer has free carriers. The defect has the lowest form that a search found near its site, from starts that were built by rule or proposed by learned potentials. It's named as it was built, and its bonds show what it became. Only a few of the added and near atoms have a hole. Most near ones were picked for a bond to an added atom or for the largest change of their potential in our DFT code, so they aren't typical. Each charge has the spin that a search for lower electronic states found in our DFT code, and keeps it with the hole. Of the charges that stayed at the defect, those given are up to three that HSE06 has lowest as the Fermi level crosses the gap of GaN, with the one at its top, and the neutral one of a bare O vacancy. None under −4 was tried, and those over +4 only for some impurities and added protons. The defect's own images are removed by that model too, with static permittivities, and its cell is lined up with the clean stack at the far atoms. Each binding energy is calculated as a difference from the same line in a gas. A shift uses no measured value. The valence edge of GaN is its bulk's, at the layer's middle in the clean stack, in each functional's own bands, and a crystal's includes spin–orbit coupling. Its distance from this cell's last filled level is our DFT code's, with r²SCAN's for PBEsol. A measurement from the Fermi level is higher by that level's height over the edge. Against measurements, this study's HSE06 values (r²SCAN's at metals) were off on average by 0.32 eV (28.4%) in 55 shifts of atoms at interfaces or defects (with the right sign in 50 of the 51 of 0.3 eV or more), 0.33 eV (12.1%) in 16 shifts between layers (with the right sign in 16 of the 16 of 0.3 eV or more) and 0.42 eV (42% of a typical shift of 1 eV) in 38 lines counted from another element's or from a metal's Fermi level. Our marks are 25% with nine right signs in ten for each of the first two groups, and 0.5 eV for the third. By those, the first misses. Without GeO₂'s values, whose miss led us to change Ge's PAW file, the first group was 0.29 eV (26.6%) off, and the first misses. 49 more measured values have no calculated one. A measured peak's assignment to a bonding is itself often inferred, and some were measured on another shell, as Ga's and Ge's 3d. Of the shifts in the first two groups, Ga's 6 were 0.39 eV (55%) off, too small. As a test of the frozen core, HSE06's shifts between gas molecules were set against all-electron ΔSCF in PySCF: Ga 2p was, on average over 2 shifts, 0.08 eV (5%) too large. Each value is one atom's, in one small model, and atoms of one bonding differ by a few tenths of an eV in a glass. The core is frozen but for the hole."], "members": [{"member": "interstitial H, 5.5 Å into the GaN from interface 1: Ga59, 3.8 Å from the defect's centre, with bonds to four N", "HSE06": -0.46, "r²SCAN": -0.44, "PBEsol": -0.42}, {"member": "interstitial H, 5.5 Å into the GaN from interface 1: Ga83, bonded to the added H, with bonds to four N and one H", "HSE06": -0.7, "r²SCAN": -0.69, "PBEsol": -0.66}, {"member": "interstitial H, 4.8 Å into the Al₀.₂₅Ga₀.₇₅N from interface 1: Ga214, bonded to the added H, with bonds to four N and one H", "HSE06": -0.7, "r²SCAN": -0.7, "PBEsol": -0.68}, {"member": "interstitial H, 4.8 Å into the Al₀.₂₅Ga₀.₇₅N from interface 1: Ga218, bonded to the added H, with bonds to four N and one H", "HSE06": -0.7, "r²SCAN": -0.7, "PBEsol": -0.67}, {"member": "interstitial H, 5.4 Å into the Al₀.₂₅Ga₀.₇₅N from interface 2: Ga250, bonded to the added H, with bonds to four N and one H", "HSE06": -0.72, "r²SCAN": -0.73, "PBEsol": -0.69}, {"member": "interstitial H, 5.4 Å into the Al₀.₂₅Ga₀.₇₅N from interface 2: Ga256, bonded to the added H, with bonds to four N and one H", "HSE06": -0.71, "r²SCAN": -0.72, "PBEsol": -0.68}, {"member": "interstitial H, 0.3 Å into the Al₀.₂₅Ga₀.₇₅N from interface 2: Ga278, 3.7 Å from the defect's centre, with bonds to four N", "HSE06": -0.47, "r²SCAN": -0.46, "PBEsol": -0.43}, {"member": "interstitial H, 0.3 Å into the Al₀.₂₅Ga₀.₇₅N from interface 2: Ga315, 4.9 Å from the defect's centre, with bonds to four N", "HSE06": -0.31, "r²SCAN": -0.3, "PBEsol": -0.29}, {"member": "interstitial H, 2.3 Å into the GaN from interface 2: Ga27, bonded to the added H, with bonds to four N and one H", "HSE06": -0.71, "r²SCAN": -0.71, "PBEsol": -0.68}, {"member": "interstitial H, 2.3 Å into the GaN from interface 2: Ga31, bonded to the added H, with bonds to four N and one H", "HSE06": -0.71, "r²SCAN": -0.71, "PBEsol": -0.68}], "agreement": {"margin": 0.1, "all methods": {"on_each_member's_sign": {"agree": 10, "disagree": 0}, "on_each_pair's_order": {"agree": 23, "disagree": 0, "too_close_to_tell": 22}}, "r²SCAN against HSE06": {"on_each_member's_sign": {"agree": 10, "disagree": 0}, "on_each_pair's_order": {"agree": 23, "disagree": 0, "too_close_to_tell": 22}, "mean_difference": 0.003, "mean_absolute_difference_as_percent_of_the_mean_size": 1.1, "mean_absolute_difference_in_changes_between_members_as_percent_of_their_mean_size": 7.3}, "PBEsol against HSE06": {"on_each_member's_sign": {"agree": 10, "disagree": 0}, "on_each_pair's_order": {"agree": 23, "disagree": 0, "too_close_to_tell": 22}, "mean_difference": 0.031, "mean_absolute_difference_as_percent_of_the_mean_size": 5.0, "mean_absolute_difference_in_changes_between_members_as_percent_of_their_mean_size": 5.5}}}, {"quantity": "the change that the defect makes in an atom's N 1s binding energy, in eV, with the defect in charge −1", "methods_and_checks": ["XPS binding energies by ΔSCF in VASP 6.6.1, with plane waves to 420 eV and PAW potentials, in the screened hybrid HSE06, the meta-GGA r²SCAN and the GGA PBEsol, each self-consistent. A binding energy is the total energy with one core electron taken from one atom, less the ground state's, with the atoms held. The valence electrons relax about the hole. The hole is spherical and has no spin, and the other core electrons are frozen, so there are no multiplets, spin–orbit splittings, satellites or widths. The structures were relaxed beforehand in our DFT code's HSE06. The runs have the one k-point (¼, ¼, ¼). The electron leaves the cell, and the hole's periodic images are removed by this study's own solution of Komsa and Pasquarello's model, with the layers' calculated optical permittivities. That leaves a lone hole at its nearest interface, with the thick layer on each side going on for ever, and with any layer of under 8.5 Å between them as it is. No layer has free carriers. The defect has the lowest form that a search found near its site, from starts that were built by rule or proposed by learned potentials. It's named as it was built, and its bonds show what it became. Only a few of the added and near atoms have a hole. Most near ones were picked for a bond to an added atom or for the largest change of their potential in our DFT code, so they aren't typical. Each charge has the spin that a search for lower electronic states found in our DFT code, and keeps it with the hole. Of the charges that stayed at the defect, those given are up to three that HSE06 has lowest as the Fermi level crosses the gap of GaN, with the one at its top, and the neutral one of a bare O vacancy. None under −4 was tried, and those over +4 only for some impurities and added protons. The defect's own images are removed by that model too, with static permittivities, and its cell is lined up with the clean stack at the far atoms. Each binding energy is calculated as a difference from the same line in a gas, and put on an absolute scale by the measured N 1s at 405.56 eV in NH₃ (as given in Huang, J. Chem. Theory Comput., 20, 7990, 2024). A shift uses no measured value. The valence edge of GaN is its bulk's, at the layer's middle in the clean stack, in each functional's own bands, and a crystal's includes spin–orbit coupling. Its distance from this cell's last filled level is our DFT code's, with r²SCAN's for PBEsol. A measurement from the Fermi level is higher by that level's height over the edge. Against measurements, this study's HSE06 values (r²SCAN's at metals) were off on average by 0.32 eV (28.4%) in 55 shifts of atoms at interfaces or defects (with the right sign in 50 of the 51 of 0.3 eV or more), 0.33 eV (12.1%) in 16 shifts between layers (with the right sign in 16 of the 16 of 0.3 eV or more) and 0.42 eV (42% of a typical shift of 1 eV) in 38 lines counted from another element's or from a metal's Fermi level. Our marks are 25% with nine right signs in ten for each of the first two groups, and 0.5 eV for the third. By those, the first misses. Without GeO₂'s values, whose miss led us to change Ge's PAW file, the first group was 0.29 eV (26.6%) off, and the first misses. 49 more measured values have no calculated one. A measured peak's assignment to a bonding is itself often inferred, and some were measured on another shell, as Ga's and Ge's 3d. As a test of the frozen core, HSE06's shifts between gas molecules were set against all-electron ΔSCF in PySCF: N 1s was, on average over 5 shifts, 0.07 eV (2%) off. Each value is one atom's, in one small model, and atoms of one bonding differ by a few tenths of an eV in a glass. The core is frozen but for the hole."], "members": [{"member": "interstitial H, 5.5 Å into the GaN from interface 1: N75, 2.4 Å from the defect's centre, with bonds to four Ga", "HSE06": -0.81, "r²SCAN": -0.79, "PBEsol": -0.75}, {"member": "interstitial H, 4.8 Å into the Al₀.₂₅Ga₀.₇₅N from interface 1: N230, 2.3 Å from the defect's centre, with bonds to three Ga and one Al", "HSE06": -0.58, "r²SCAN": -0.56, "PBEsol": -0.53}, {"member": "interstitial H, 5.4 Å into the Al₀.₂₅Ga₀.₇₅N from interface 2: N266, 2.4 Å from the defect's centre, with bonds to three Ga and one Al", "HSE06": -0.64, "r²SCAN": -0.62, "PBEsol": -0.57}, {"member": "interstitial H, 0.3 Å into the Al₀.₂₅Ga₀.₇₅N from interface 2: N294, 2.3 Å from the defect's centre, with bonds to three Ga and one Al", "HSE06": -0.8, "r²SCAN": -0.77, "PBEsol": -0.73}, {"member": "interstitial H, 0.3 Å into the Al₀.₂₅Ga₀.₇₅N from interface 2: N11, 5.0 Å from the defect's centre, with bonds to four Ga", "HSE06": -0.29, "r²SCAN": -0.28, "PBEsol": -0.26}, {"member": "interstitial H, 2.3 Å into the GaN from interface 2: N43, 2.3 Å from the defect's centre, with bonds to four Ga", "HSE06": -0.6, "r²SCAN": -0.59, "PBEsol": -0.55}], "agreement": {"margin": 0.1, "all methods": {"on_each_member's_sign": {"agree": 6, "disagree": 0}, "on_each_pair's_order": {"agree": 11, "disagree": 0, "too_close_to_tell": 4}}, "r²SCAN against HSE06": {"on_each_member's_sign": {"agree": 6, "disagree": 0}, "on_each_pair's_order": {"agree": 11, "disagree": 0, "too_close_to_tell": 4}, "mean_difference": 0.0183, "mean_absolute_difference_as_percent_of_the_mean_size": 3.0, "mean_absolute_difference_in_changes_between_members_as_percent_of_their_mean_size": 3.9}, "PBEsol against HSE06": {"on_each_member's_sign": {"agree": 6, "disagree": 0}, "on_each_pair's_order": {"agree": 11, "disagree": 0, "too_close_to_tell": 4}, "mean_difference": 0.055, "mean_absolute_difference_as_percent_of_the_mean_size": 8.9, "mean_absolute_difference_in_changes_between_members_as_percent_of_their_mean_size": 8.2}}}, {"quantity": "the change that the defect makes in an atom's Al 2p binding energy, in eV, with the defect in charge −1", "methods_and_checks": ["XPS binding energies by ΔSCF in VASP 6.6.1, with plane waves to 420 eV and PAW potentials, in the screened hybrid HSE06, the meta-GGA r²SCAN and the GGA PBEsol, each self-consistent. A binding energy is the total energy with one core electron taken from one atom, less the ground state's, with the atoms held. The valence electrons relax about the hole. The hole is spherical and has no spin, and the other core electrons are frozen, so there are no multiplets, spin–orbit splittings, satellites or widths. The structures were relaxed beforehand in our DFT code's HSE06. The runs have the one k-point (¼, ¼, ¼). The electron leaves the cell, and the hole's periodic images are removed by this study's own solution of Komsa and Pasquarello's model, with the layers' calculated optical permittivities. That leaves a lone hole at its nearest interface, with the thick layer on each side going on for ever, and with any layer of under 8.5 Å between them as it is. No layer has free carriers. The defect has the lowest form that a search found near its site, from starts that were built by rule or proposed by learned potentials. It's named as it was built, and its bonds show what it became. Only a few of the added and near atoms have a hole. Most near ones were picked for a bond to an added atom or for the largest change of their potential in our DFT code, so they aren't typical. Each charge has the spin that a search for lower electronic states found in our DFT code, and keeps it with the hole. Of the charges that stayed at the defect, those given are up to three that HSE06 has lowest as the Fermi level crosses the gap of GaN, with the one at its top, and the neutral one of a bare O vacancy. None under −4 was tried, and those over +4 only for some impurities and added protons. The defect's own images are removed by that model too, with static permittivities, and its cell is lined up with the clean stack at the far atoms. Each binding energy is calculated as a difference from the same line in a gas, and put on an absolute scale by the measured Al 2p at 79.33 eV in Al(C₅H₇O₂)₃ (as given in Schaaf, Lawrence Berkeley Laboratory preprint LBL-4176, 1975, on an old scale that is probably about 0.2 eV low). A shift uses no measured value. The valence edge of GaN is its bulk's, at the layer's middle in the clean stack, in each functional's own bands, and a crystal's includes spin–orbit coupling. Its distance from this cell's last filled level is our DFT code's, with r²SCAN's for PBEsol. A measurement from the Fermi level is higher by that level's height over the edge. Against measurements, this study's HSE06 values (r²SCAN's at metals) were off on average by 0.32 eV (28.4%) in 55 shifts of atoms at interfaces or defects (with the right sign in 50 of the 51 of 0.3 eV or more), 0.33 eV (12.1%) in 16 shifts between layers (with the right sign in 16 of the 16 of 0.3 eV or more) and 0.42 eV (42% of a typical shift of 1 eV) in 38 lines counted from another element's or from a metal's Fermi level. Our marks are 25% with nine right signs in ten for each of the first two groups, and 0.5 eV for the third. By those, the first misses. Without GeO₂'s values, whose miss led us to change Ge's PAW file, the first group was 0.29 eV (26.6%) off, and the first misses. 49 more measured values have no calculated one. A measured peak's assignment to a bonding is itself often inferred, and some were measured on another shell, as Ga's and Ge's 3d. As a test of the frozen core, HSE06's shifts between gas molecules were set against all-electron ΔSCF in PySCF: Al 2p was, on average over 2 shifts, 0.15 eV (12%) off. Each value is one atom's, in one small model, and atoms of one bonding differ by a few tenths of an eV in a glass. The core is frozen but for the hole."], "members": [{"member": "interstitial H, 4.8 Å into the Al₀.₂₅Ga₀.₇₅N from interface 1: Al210, bonded to the added H, with bonds to four N and one H", "HSE06": -0.63, "r²SCAN": -0.61, "PBEsol": -0.61}, {"member": "interstitial H, 0.3 Å into the Al₀.₂₅Ga₀.₇₅N from interface 2: Al306, bonded to the added H, with bonds to four N and one H", "HSE06": -0.63, "r²SCAN": -0.61, "PBEsol": -0.61}, {"member": "interstitial H, 0.3 Å into the Al₀.₂₅Ga₀.₇₅N from interface 2: Al307, bonded to the added H, with bonds to four N and one H", "HSE06": -0.63, "r²SCAN": -0.61, "PBEsol": -0.62}], "agreement": {"margin": 0.1, "all methods": {"on_each_member's_sign": {"agree": 3, "disagree": 0}, "on_each_pair's_order": {"agree": 0, "disagree": 0, "too_close_to_tell": 3}}, "r²SCAN against HSE06": {"on_each_member's_sign": {"agree": 3, "disagree": 0}, "on_each_pair's_order": {"agree": 0, "disagree": 0, "too_close_to_tell": 3}, "mean_difference": 0.02, "mean_absolute_difference_as_percent_of_the_mean_size": 3.2, "mean_absolute_difference_in_changes_between_members_as_percent_of_their_mean_size": null}, "PBEsol against HSE06": {"on_each_member's_sign": {"agree": 3, "disagree": 0}, "on_each_pair's_order": {"agree": 0, "disagree": 0, "too_close_to_tell": 3}, "mean_difference": 0.0167, "mean_absolute_difference_as_percent_of_the_mean_size": 2.6, "mean_absolute_difference_in_changes_between_members_as_percent_of_their_mean_size": null}}}, {"quantity": "the change that the defect makes in an atom's Al 2p binding energy, in eV, with the defect in charge +1", "methods_and_checks": ["XPS binding energies by ΔSCF in VASP 6.6.1, with plane waves to 420 eV and PAW potentials, in the screened hybrid HSE06, the meta-GGA r²SCAN and the GGA PBEsol, each self-consistent. A binding energy is the total energy with one core electron taken from one atom, less the ground state's, with the atoms held. The valence electrons relax about the hole. The hole is spherical and has no spin, and the other core electrons are frozen, so there are no multiplets, spin–orbit splittings, satellites or widths. The structures were relaxed beforehand in our DFT code's HSE06. The runs have the one k-point (¼, ¼, ¼). The electron leaves the cell, and the hole's periodic images are removed by this study's own solution of Komsa and Pasquarello's model, with the layers' calculated optical permittivities. That leaves a lone hole at its nearest interface, with the thick layer on each side going on for ever, and with any layer of under 8.5 Å between them as it is. No layer has free carriers. The defect has the lowest form that a search found near its site, from starts that were built by rule or proposed by learned potentials. It's named as it was built, and its bonds show what it became. Only a few of the added and near atoms have a hole. Most near ones were picked for a bond to an added atom or for the largest change of their potential in our DFT code, so they aren't typical. Each charge has the spin that a search for lower electronic states found in our DFT code, and keeps it with the hole. Of the charges that stayed at the defect, those given are up to three that HSE06 has lowest as the Fermi level crosses the gap of GaN, with the one at its top, and the neutral one of a bare O vacancy. None under −4 was tried, and those over +4 only for some impurities and added protons. The defect's own images are removed by that model too, with static permittivities, and its cell is lined up with the clean stack at the far atoms. Each binding energy is calculated as a difference from the same line in a gas, and put on an absolute scale by the measured Al 2p at 79.33 eV in Al(C₅H₇O₂)₃ (as given in Schaaf, Lawrence Berkeley Laboratory preprint LBL-4176, 1975, on an old scale that is probably about 0.2 eV low). A shift uses no measured value. The valence edge of GaN is its bulk's, at the layer's middle in the clean stack, in each functional's own bands, and a crystal's includes spin–orbit coupling. Its distance from this cell's last filled level is our DFT code's, with r²SCAN's for PBEsol. A measurement from the Fermi level is higher by that level's height over the edge. Against measurements, this study's HSE06 values (r²SCAN's at metals) were off on average by 0.32 eV (28.4%) in 55 shifts of atoms at interfaces or defects (with the right sign in 50 of the 51 of 0.3 eV or more), 0.33 eV (12.1%) in 16 shifts between layers (with the right sign in 16 of the 16 of 0.3 eV or more) and 0.42 eV (42% of a typical shift of 1 eV) in 38 lines counted from another element's or from a metal's Fermi level. Our marks are 25% with nine right signs in ten for each of the first two groups, and 0.5 eV for the third. By those, the first misses. Without GeO₂'s values, whose miss led us to change Ge's PAW file, the first group was 0.29 eV (26.6%) off, and the first misses. 49 more measured values have no calculated one. A measured peak's assignment to a bonding is itself often inferred, and some were measured on another shell, as Ga's and Ge's 3d. As a test of the frozen core, HSE06's shifts between gas molecules were set against all-electron ΔSCF in PySCF: Al 2p was, on average over 2 shifts, 0.15 eV (12%) off. Each value is one atom's, in one small model, and atoms of one bonding differ by a few tenths of an eV in a glass. The core is frozen but for the hole."], "members": [{"member": "interstitial H, 5.4 Å into the Al₀.₂₅Ga₀.₇₅N from interface 1: Al210, 3.4 Å from the defect's centre, with bonds to four N", "HSE06": 0.38, "r²SCAN": 0.36, "PBEsol": 0.35}, {"member": "interstitial H, 2.3 Å into the Al₀.₂₅Ga₀.₇₅N from interface 2: Al306, 2.3 Å from the defect's centre, with bonds to four N", "HSE06": 0.39, "r²SCAN": 0.37, "PBEsol": 0.34}, {"member": "interstitial H, 0.2 Å into the GaN from interface 2: Al307, 3.4 Å from the defect's centre, with bonds to four N", "HSE06": 0.39, "r²SCAN": 0.37, "PBEsol": 0.35}], "agreement": {"margin": 0.1, "all methods": {"on_each_member's_sign": {"agree": 3, "disagree": 0}, "on_each_pair's_order": {"agree": 0, "disagree": 0, "too_close_to_tell": 3}}, "r²SCAN against HSE06": {"on_each_member's_sign": {"agree": 3, "disagree": 0}, "on_each_pair's_order": {"agree": 0, "disagree": 0, "too_close_to_tell": 3}, "mean_difference": -0.02, "mean_absolute_difference_as_percent_of_the_mean_size": 5.2, "mean_absolute_difference_in_changes_between_members_as_percent_of_their_mean_size": null}, "PBEsol against HSE06": {"on_each_member's_sign": {"agree": 3, "disagree": 0}, "on_each_pair's_order": {"agree": 0, "disagree": 0, "too_close_to_tell": 3}, "mean_difference": -0.04, "mean_absolute_difference_as_percent_of_the_mean_size": 10.3, "mean_absolute_difference_in_changes_between_members_as_percent_of_their_mean_size": null}}}, {"quantity": "the change that the defect makes in an atom's Ga 2p binding energy, in eV, with the defect in charge +1", "methods_and_checks": ["XPS binding energies by ΔSCF in VASP 6.6.1, with plane waves to 420 eV and PAW potentials, in the screened hybrid HSE06, the meta-GGA r²SCAN and the GGA PBEsol, each self-consistent. A binding energy is the total energy with one core electron taken from one atom, less the ground state's, with the atoms held. The valence electrons relax about the hole. The hole is spherical and has no spin, and the other core electrons are frozen, so there are no multiplets, spin–orbit splittings, satellites or widths. The structures were relaxed beforehand in our DFT code's HSE06. The runs have the one k-point (¼, ¼, ¼). The electron leaves the cell, and the hole's periodic images are removed by this study's own solution of Komsa and Pasquarello's model, with the layers' calculated optical permittivities. That leaves a lone hole at its nearest interface, with the thick layer on each side going on for ever, and with any layer of under 8.5 Å between them as it is. No layer has free carriers. The defect has the lowest form that a search found near its site, from starts that were built by rule or proposed by learned potentials. It's named as it was built, and its bonds show what it became. Only a few of the added and near atoms have a hole. Most near ones were picked for a bond to an added atom or for the largest change of their potential in our DFT code, so they aren't typical. Each charge has the spin that a search for lower electronic states found in our DFT code, and keeps it with the hole. Of the charges that stayed at the defect, those given are up to three that HSE06 has lowest as the Fermi level crosses the gap of GaN, with the one at its top, and the neutral one of a bare O vacancy. None under −4 was tried, and those over +4 only for some impurities and added protons. The defect's own images are removed by that model too, with static permittivities, and its cell is lined up with the clean stack at the far atoms. Each binding energy is calculated as a difference from the same line in a gas. A shift uses no measured value. The valence edge of GaN is its bulk's, at the layer's middle in the clean stack, in each functional's own bands, and a crystal's includes spin–orbit coupling. Its distance from this cell's last filled level is our DFT code's, with r²SCAN's for PBEsol. A measurement from the Fermi level is higher by that level's height over the edge. Against measurements, this study's HSE06 values (r²SCAN's at metals) were off on average by 0.32 eV (28.4%) in 55 shifts of atoms at interfaces or defects (with the right sign in 50 of the 51 of 0.3 eV or more), 0.33 eV (12.1%) in 16 shifts between layers (with the right sign in 16 of the 16 of 0.3 eV or more) and 0.42 eV (42% of a typical shift of 1 eV) in 38 lines counted from another element's or from a metal's Fermi level. Our marks are 25% with nine right signs in ten for each of the first two groups, and 0.5 eV for the third. By those, the first misses. Without GeO₂'s values, whose miss led us to change Ge's PAW file, the first group was 0.29 eV (26.6%) off, and the first misses. 49 more measured values have no calculated one. A measured peak's assignment to a bonding is itself often inferred, and some were measured on another shell, as Ga's and Ge's 3d. Of the shifts in the first two groups, Ga's 6 were 0.39 eV (55%) off, too small. As a test of the frozen core, HSE06's shifts between gas molecules were set against all-electron ΔSCF in PySCF: Ga 2p was, on average over 2 shifts, 0.08 eV (5%) too large. Each value is one atom's, in one small model, and atoms of one bonding differ by a few tenths of an eV in a glass. The core is frozen but for the hole."], "members": [{"member": "interstitial H, 5.4 Å into the Al₀.₂₅Ga₀.₇₅N from interface 1: Ga214, bonded to the added H, with bonds to four N and one H", "HSE06": 1.13, "r²SCAN": 1.08, "PBEsol": 1.02}, {"member": "interstitial H, 5.4 Å into the Al₀.₂₅Ga₀.₇₅N from interface 1: Ga218, 3.4 Å from the defect's centre, with bonds to four N", "HSE06": 0.36, "r²SCAN": 0.34, "PBEsol": 0.32}, {"member": "interstitial H, 4.9 Å into the Al₀.₂₅Ga₀.₇₅N from interface 2: Ga250, bonded to the added H, with bonds to four N and one H", "HSE06": 1.12, "r²SCAN": 1.07, "PBEsol": 1.02}, {"member": "interstitial H, 4.9 Å into the Al₀.₂₅Ga₀.₇₅N from interface 2: Ga256, 3.4 Å from the defect's centre, with bonds to four N", "HSE06": 0.38, "r²SCAN": 0.36, "PBEsol": 0.33}, {"member": "interstitial H, 2.3 Å into the Al₀.₂₅Ga₀.₇₅N from interface 2: Ga278, bonded to the added H, with bonds to four N and one H", "HSE06": 1.13, "r²SCAN": 1.08, "PBEsol": 1.03}, {"member": "interstitial H, 0.2 Å into the GaN from interface 2: Ga315, bonded to the added H, with bonds to four N and one H", "HSE06": 1.15, "r²SCAN": 1.1, "PBEsol": 1.05}, {"member": "interstitial H, 2.8 Å into the GaN from interface 2: Ga27, 2.0 Å from the defect's centre, with bonds to four N", "HSE06": 1.13, "r²SCAN": 1.08, "PBEsol": 1.03}, {"member": "interstitial H, 2.8 Å into the GaN from interface 2: Ga31, 3.4 Å from the defect's centre, with bonds to four N", "HSE06": 0.37, "r²SCAN": 0.35, "PBEsol": 0.33}, {"member": "interstitial H, 5.4 Å into the GaN from interface 2: Ga59, 2.0 Å from the defect's centre, with bonds to three N", "HSE06": 1.15, "r²SCAN": 1.1, "PBEsol": 1.05}, {"member": "interstitial H, 5.4 Å into the GaN from interface 2: Ga83, 2.4 Å from the defect's centre, with bonds to four N", "HSE06": 0.41, "r²SCAN": 0.39, "PBEsol": 0.37}], "agreement": {"margin": 0.1, "all methods": {"on_each_member's_sign": {"agree": 10, "disagree": 0}, "on_each_pair's_order": {"agree": 24, "disagree": 0, "too_close_to_tell": 21}}, "r²SCAN against HSE06": {"on_each_member's_sign": {"agree": 10, "disagree": 0}, "on_each_pair's_order": {"agree": 24, "disagree": 0, "too_close_to_tell": 21}, "mean_difference": -0.038, "mean_absolute_difference_as_percent_of_the_mean_size": 4.6, "mean_absolute_difference_in_changes_between_members_as_percent_of_their_mean_size": 3.9}, "PBEsol against HSE06": {"on_each_member's_sign": {"agree": 10, "disagree": 0}, "on_each_pair's_order": {"agree": 24, "disagree": 0, "too_close_to_tell": 21}, "mean_difference": -0.078, "mean_absolute_difference_as_percent_of_the_mean_size": 9.4, "mean_absolute_difference_in_changes_between_members_as_percent_of_their_mean_size": 8.1}}}, {"quantity": "the change that the defect makes in an atom's N 1s binding energy, in eV, with the defect in charge +1", "methods_and_checks": ["XPS binding energies by ΔSCF in VASP 6.6.1, with plane waves to 420 eV and PAW potentials, in the screened hybrid HSE06, the meta-GGA r²SCAN and the GGA PBEsol, each self-consistent. A binding energy is the total energy with one core electron taken from one atom, less the ground state's, with the atoms held. The valence electrons relax about the hole. The hole is spherical and has no spin, and the other core electrons are frozen, so there are no multiplets, spin–orbit splittings, satellites or widths. The structures were relaxed beforehand in our DFT code's HSE06. The runs have the one k-point (¼, ¼, ¼). The electron leaves the cell, and the hole's periodic images are removed by this study's own solution of Komsa and Pasquarello's model, with the layers' calculated optical permittivities. That leaves a lone hole at its nearest interface, with the thick layer on each side going on for ever, and with any layer of under 8.5 Å between them as it is. No layer has free carriers. The defect has the lowest form that a search found near its site, from starts that were built by rule or proposed by learned potentials. It's named as it was built, and its bonds show what it became. Only a few of the added and near atoms have a hole. Most near ones were picked for a bond to an added atom or for the largest change of their potential in our DFT code, so they aren't typical. Each charge has the spin that a search for lower electronic states found in our DFT code, and keeps it with the hole. Of the charges that stayed at the defect, those given are up to three that HSE06 has lowest as the Fermi level crosses the gap of GaN, with the one at its top, and the neutral one of a bare O vacancy. None under −4 was tried, and those over +4 only for some impurities and added protons. The defect's own images are removed by that model too, with static permittivities, and its cell is lined up with the clean stack at the far atoms. Each binding energy is calculated as a difference from the same line in a gas, and put on an absolute scale by the measured N 1s at 405.56 eV in NH₃ (as given in Huang, J. Chem. Theory Comput., 20, 7990, 2024). A shift uses no measured value. The valence edge of GaN is its bulk's, at the layer's middle in the clean stack, in each functional's own bands, and a crystal's includes spin–orbit coupling. Its distance from this cell's last filled level is our DFT code's, with r²SCAN's for PBEsol. A measurement from the Fermi level is higher by that level's height over the edge. Against measurements, this study's HSE06 values (r²SCAN's at metals) were off on average by 0.32 eV (28.4%) in 55 shifts of atoms at interfaces or defects (with the right sign in 50 of the 51 of 0.3 eV or more), 0.33 eV (12.1%) in 16 shifts between layers (with the right sign in 16 of the 16 of 0.3 eV or more) and 0.42 eV (42% of a typical shift of 1 eV) in 38 lines counted from another element's or from a metal's Fermi level. Our marks are 25% with nine right signs in ten for each of the first two groups, and 0.5 eV for the third. By those, the first misses. Without GeO₂'s values, whose miss led us to change Ge's PAW file, the first group was 0.29 eV (26.6%) off, and the first misses. 49 more measured values have no calculated one. A measured peak's assignment to a bonding is itself often inferred, and some were measured on another shell, as Ga's and Ge's 3d. As a test of the frozen core, HSE06's shifts between gas molecules were set against all-electron ΔSCF in PySCF: N 1s was, on average over 5 shifts, 0.07 eV (2%) off. Each value is one atom's, in one small model, and atoms of one bonding differ by a few tenths of an eV in a glass. The core is frozen but for the hole."], "members": [{"member": "interstitial H, 5.4 Å into the Al₀.₂₅Ga₀.₇₅N from interface 1: N230, bonded to the added H, with bonds to two Ga, one Al and one H", "HSE06": 1.31, "r²SCAN": 1.3, "PBEsol": 1.12}, {"member": "interstitial H, 4.9 Å into the Al₀.₂₅Ga₀.₇₅N from interface 2: N266, bonded to the added H, with bonds to two Ga, one Al and one H", "HSE06": 1.3, "r²SCAN": 1.3, "PBEsol": 1.13}, {"member": "interstitial H, 2.3 Å into the Al₀.₂₅Ga₀.₇₅N from interface 2: N294, bonded to the added H, with bonds to two Ga, one Al and one H", "HSE06": 1.31, "r²SCAN": 1.3, "PBEsol": 1.13}, {"member": "interstitial H, 0.2 Å into the GaN from interface 2: N11, bonded to the added H, with bonds to three Ga and one H", "HSE06": 1.27, "r²SCAN": 1.26, "PBEsol": 1.09}, {"member": "interstitial H, 2.8 Å into the GaN from interface 2: N43, bonded to the added H, with bonds to three Ga and one H", "HSE06": 1.26, "r²SCAN": 1.25, "PBEsol": 1.08}, {"member": "interstitial H, 5.4 Å into the GaN from interface 2: N75, bonded to the added H, with bonds to three Ga and one H", "HSE06": 1.27, "r²SCAN": 1.25, "PBEsol": 1.08}], "agreement": {"margin": 0.1, "all methods": {"on_each_member's_sign": {"agree": 6, "disagree": 0}, "on_each_pair's_order": {"agree": 0, "disagree": 0, "too_close_to_tell": 15}}, "r²SCAN against HSE06": {"on_each_member's_sign": {"agree": 6, "disagree": 0}, "on_each_pair's_order": {"agree": 0, "disagree": 0, "too_close_to_tell": 15}, "mean_difference": -0.01, "mean_absolute_difference_as_percent_of_the_mean_size": 0.8, "mean_absolute_difference_in_changes_between_members_as_percent_of_their_mean_size": null}, "PBEsol against HSE06": {"on_each_member's_sign": {"agree": 6, "disagree": 0}, "on_each_pair's_order": {"agree": 0, "disagree": 0, "too_close_to_tell": 15}, "mean_difference": -0.182, "mean_absolute_difference_as_percent_of_the_mean_size": 14.1, "mean_absolute_difference_in_changes_between_members_as_percent_of_their_mean_size": null}}}]}